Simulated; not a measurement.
{"material": "amorphous CaHfO₃ on Si", "family": "amorphous insulators on silicon, germanium and other cubic channels", "design": {"channel": "Si", "host": "Hf", "guest": "Ca", "share": 0.5, "nitrogen": 0}, "what": "one cell of amorphous CaHfO₃", "formula": "Ca21Hf21O63", "method": "Quenched from the melt with the learned potential PET-MAD, which also gave the vibrations, and relaxed with its cell in r²SCAN (our DFT code). The gap with vibrations is from one snapshot, so its difference from the gap at rest is noisy. A gap is at Γ. It passes over one filled level for every 20 anions, and up to as many empty ones that are spread over fewer than ten atoms. The optical permittivity is from r²SCAN in VASP.", "check_against_measurements": {"summary": "This method failed its check, against internal photoemission from one group on 12 channels and photoemission from seven groups on silicon. Between channels, a change in the insulator's conduction edge over the channel's valence edge was 0.68 eV off (root mean square), where 0.5 was allowed and predicting no change gives 0.70. A change of insulator was 0.69 eV off for electrons, against 0.64, and 0.87 for holes, against 0.92. Without silica, both were about twice as far off as predicting no change. Against internal photoemission, the conduction edges of insulators other than silica lay 0.5 eV too low on silicon, on average, and 0.5 eV too high on germanium. Barriers for holes were 0.7 eV too high on average, and Al₂O₃'s and HfO₂'s on silicon 0.9 to 2.3 eV too high. Nine of the alloy channels weren't compared, SiGe among them. The channel's gap, which the barrier for electrons subtracts, is unchecked, as are the density, the permittivity and the bonds.", "properties": {}}, "caveats": ["By our own rule, a cell is partly crystallised if its cations' strongest Bragg peak is over half a perfect crystal's. Glassy ones have 0.15 to 0.4 of it, and some lie between.", "The hybrid's gaps of these glasses can miss those of real films by about 2 eV either way. Silica's is 9.9 eV against a measured 8.9 (Afanas'ev and Stesmans, 2000)."], "quench_ps": 14.1, "partly_crystallised": false, "density_g_cm3": 5.715, "optical_permittivity_zz": 3.271, "gap_ev": {"r2scan": 3.594, "hse06": 4.568, "dielectric_dependent_pbe0": 5.795, "dielectric_dependent_pbe0_with_vibrations": 5.556}, "cations": {"Ca": {"anions_around": 5.762, "median_bond_angstrom": 2.356}, "Hf": {"anions_around": 5.714, "median_bond_angstrom": 2.071}}, "largest_force_left_ev_angstrom": 0.055, "structure_from_learned_potential": {"lattice_angstrom": [[11.753, 0.0, 0.0], [0.0, 11.753, 0.0], [0.0, 0.0, 11.753]], "sites_fractional": [["O", 0.8773, 0.8537, 0.4372], ["O", 0.4198, 0.6092, 0.8691], ["O", 0.0587, 0.9781, 0.0876], ["O", 0.5169, 0.8504, 0.7665], ["O", 0.7013, 0.906, 0.6074], ["O", 0.0446, 0.2416, 0.5764], ["Hf", 0.9071, 0.1113, 0.8915], ["Hf", 0.2726, 0.7426, 0.5448], ["Hf", 0.7583, 0.549, 0.7654], ["O", 0.6186, 0.4491, 0.8155], ["Ca", 0.3021, 0.5266, 0.2885], ["O", 0.405, 0.4214, 0.6807], ["O", 0.6669, 0.4693, 0.3545], ["Hf", 0.3037, 0.5462, 0.7391], ["Hf", 0.4116, 0.7924, 0.2606], ["O", 0.2015, 0.4385, 0.6116], ["Ca", 0.9721, 0.2694, 0.1345], ["Hf", 0.0515, 0.8564, 0.9617], ["O", 0.6758, 0.6655, 0.8735], ["O", 0.1915, 0.5221, 0.1329], ["Ca", 0.4029, 0.2264, 0.7878], ["Ca", 0.8284, 0.7212, 0.2989], ["Ca", 0.1836, 0.1168, 0.9363], ["O", 0.8218, 0.275, 0.9479], ["O", 0.0093, 0.4099, 0.2643], ["O", 0.2806, 0.2244, 0.6269], ["Ca", 0.6351, 0.0104, 0.7462], ["O", 0.8483, 0.838, 0.1406], ["O", 0.5799, 0.1921, 0.7289], ["O", 0.2013, 0.8102, 0.9053], ["Ca", 0.037, 0.6371, 0.8205], ["O", 0.5503, 0.2225, 0.237], ["O", 0.5194, 0.9082, 0.2006], ["O", 0.0392, 0.4389, 0.75], ["Hf", 0.0743, 0.2641, 0.4043], ["O", 0.2512, 0.8428, 0.2408], ["Ca", 0.016, 0.989, 0.4825], ["O", 0.0447, 0.6839, 0.0326], ["O", 0.9734, 0.1538, 0.288], ["Ca", 0.2698, 0.6645, 0.0164], ["O", 0.3676, 0.3886, 0.0836], ["O", 0.9013, 0.3213, 0.4358], ["O", 0.4375, 0.2392, 0.4489], ["Hf", 0.0218, 0.5537, 0.1439], ["Ca", 0.3377, 0.2576, 0.2276], ["Ca", 0.8193, 0.7026, 0.0011], ["Ca", 0.5185, 0.8467, 0.555], ["O", 0.4443, 0.4556, 0.4173], ["O", 0.0309, 0.4122, 0.0181], ["O", 0.8107, 0.3769, 0.74], ["Hf", 0.1204, 0.7803, 0.334], ["O", 0.4204, 0.743, 0.4224], ["Ca", 0.8039, 0.7279, 0.5665], ["Hf", 0.7342, 0.9403, 0.4483], ["O", 0.6674, 0.7753, 0.4153], ["O", 0.0339, 0.9265, 0.2994], ["O", 0.2327, 0.2964, 0.8608], ["O", 0.2238, 0.3508, 0.3864], ["O", 0.018, 0.2289, 0.8332], ["O", 0.4039, 0.6565, 0.1715], ["O", 0.8595, 0.09, 0.0577], ["O", 0.5788, 0.2774, 0.9632], ["Hf", 0.9125, 0.9801, 0.1847], ["Ca", 0.8454, 0.2352, 0.61], ["O", 0.8434, 0.0793, 0.4918], ["O", 0.3635, 0.0732, 0.2846], ["O", 0.2149, 0.6487, 0.4088], ["O", 0.0197, 0.6685, 0.2701], ["Hf", 0.8122, 0.187, 0.3566], ["O", 0.9263, 0.7938, 0.875], ["Ca", 0.0309, 0.5434, 0.5641], ["Hf", 0.1394, 0.3025, 0.7065], ["O", 0.1815, 0.2331, 0.1032], ["Hf", 0.3413, 0.3603, 0.5301], ["O", 0.5531, 0.9994, 0.44], ["O", 0.4055, 0.666, 0.6465], ["O", 0.8946, 0.6146, 0.6822], ["Hf", 0.936, 0.3867, 0.8748], ["Hf", 0.5279, 0.0514, 0.2862], ["O", 0.7891, 0.1205, 0.7778], ["O", 0.1301, 0.8332, 0.4957], ["Ca", 0.3293, 0.0799, 0.496], ["O", 0.7904, 0.3008, 0.2283], ["Hf", 0.8414, 0.4555, 0.3242], ["O", 0.6481, 0.6325, 0.6463], ["O", 0.8682, 0.5402, 0.9016], ["O", 0.1568, 0.1164, 0.4111], ["O", 0.6851, 0.2472, 0.4581], ["O", 0.8459, 0.5572, 0.179], ["Ca", 0.5106, 0.4613, 0.9757], ["Ca", 0.3268, 0.8993, 0.7866], ["Hf", 0.6745, 0.2877, 0.8256], ["Ca", 0.5686, 0.603, 0.4607], ["O", 0.1827, 0.6575, 0.6698], ["Ca", 0.6955, 0.2106, 0.0936], ["Hf", 0.5389, 0.6869, 0.7742], ["O", 0.3369, 0.0655, 0.8527], ["O", 0.8716, 0.5774, 0.4364], ["O", 0.3336, 0.8992, 0.5888], ["Hf", 0.215, 0.3887, 0.0118], ["Ca", 0.1788, 0.0352, 0.2326], ["O", 0.7411, 0.0423, 0.2804], ["Hf", 0.5691, 0.3284, 0.3743], ["O", 0.2181, 0.5243, 0.8893], ["O", 0.0336, 0.004, 0.8643]]}, "structure_after_r2scan": {"lattice_angstrom": [[12.053, 0.119, 0.324], [0.119, 11.761, -0.029], [0.324, -0.029, 11.484]], "sites_fractional": [["O", 0.8826, 0.8572, 0.4406], ["O", 0.4139, 0.6221, 0.868], ["O", 0.0674, 0.9968, 0.0847], ["O", 0.5093, 0.8552, 0.7655], ["O", 0.6965, 0.9109, 0.6142], ["O", 0.0474, 0.2849, 0.5676], ["Hf", 0.903, 0.116, 0.8912], ["Hf", 0.2848, 0.7459, 0.5371], ["Hf", 0.749, 0.5524, 0.7723], ["O", 0.6115, 0.4565, 0.8223], ["Ca", 0.3096, 0.5151, 0.2724], ["O", 0.4093, 0.4159, 0.669], ["O", 0.6597, 0.4601, 0.3544], ["Hf", 0.3159, 0.5493, 0.7338], ["Hf", 0.4158, 0.7795, 0.2406], ["O", 0.2093, 0.4512, 0.6199], ["Ca", 0.9723, 0.264, 0.134], ["Hf", 0.0358, 0.8568, 0.9723], ["O", 0.6671, 0.6762, 0.8787], ["O", 0.1874, 0.5216, 0.1315], ["Ca", 0.3908, 0.224, 0.7787], ["Ca", 0.8434, 0.726, 0.3016], ["Ca", 0.1766, 0.104, 0.9373], ["O", 0.8236, 0.278, 0.9539], ["O", 0.0043, 0.4042, 0.2679], ["O", 0.27, 0.2276, 0.624], ["Ca", 0.6262, 0.0131, 0.7599], ["O", 0.8881, 0.8437, 0.1246], ["O", 0.5723, 0.1965, 0.7598], ["O", 0.1895, 0.8213, 0.917], ["Ca", 0.0376, 0.6464, 0.7999], ["O", 0.5518, 0.2066, 0.2354], ["O", 0.5246, 0.8965, 0.1888], ["O", 0.0347, 0.4513, 0.7569], ["Hf", 0.0741, 0.2716, 0.3925], ["O", 0.2594, 0.8304, 0.2158], ["Ca", 0.0183, 0.9824, 0.4796], ["O", 0.0439, 0.674, 0.0233], ["O", 0.9732, 0.1524, 0.2914], ["Ca", 0.2579, 0.666, 0.0091], ["O", 0.3613, 0.3829, 0.0874], ["O", 0.8873, 0.3271, 0.4466], ["O", 0.4299, 0.233, 0.4445], ["Hf", 0.0218, 0.5529, 0.144], ["Ca", 0.3394, 0.247, 0.2272], ["Ca", 0.8143, 0.7074, 0.0003], ["Ca", 0.5222, 0.8497, 0.5503], ["O", 0.4408, 0.4507, 0.4079], ["O", 0.0309, 0.4086, 0.0174], ["O", 0.8095, 0.382, 0.7411], ["Hf", 0.1344, 0.7732, 0.3268], ["O", 0.4348, 0.7491, 0.4069], ["Ca", 0.8012, 0.731, 0.5704], ["Hf", 0.738, 0.9429, 0.4515], ["O", 0.68, 0.7819, 0.4161], ["O", 0.0475, 0.9211, 0.2955], ["O", 0.2172, 0.2842, 0.8636], ["O", 0.224, 0.351, 0.3769], ["O", 0.0005, 0.2323, 0.8062], ["O", 0.4194, 0.6395, 0.1504], ["O", 0.8669, 0.094, 0.0639], ["O", 0.5931, 0.3021, 0.9917], ["Hf", 0.9263, 0.9895, 0.1929], ["Ca", 0.8674, 0.2258, 0.6325], ["O", 0.8496, 0.0819, 0.5045], ["O", 0.3648, 0.0589, 0.2882], ["O", 0.2409, 0.6549, 0.3913], ["O", 0.0275, 0.6646, 0.2762], ["Hf", 0.8129, 0.1889, 0.3719], ["O", 0.9271, 0.7927, 0.8716], ["Ca", 0.9656, 0.485, 0.5655], ["Hf", 0.1388, 0.3163, 0.7103], ["O", 0.1817, 0.2296, 0.1113], ["Hf", 0.3347, 0.362, 0.5228], ["O", 0.5624, 0.999, 0.4356], ["O", 0.4245, 0.6641, 0.631], ["O", 0.8856, 0.6134, 0.6841], ["Hf", 0.9289, 0.3944, 0.8815], ["Hf", 0.5246, 0.0387, 0.2814], ["O", 0.7803, 0.1181, 0.7898], ["O", 0.1451, 0.8356, 0.4879], ["Ca", 0.3159, 0.0784, 0.4949], ["O", 0.7935, 0.2974, 0.2342], ["Hf", 0.8282, 0.4545, 0.3215], ["O", 0.6513, 0.6329, 0.6478], ["O", 0.8506, 0.5401, 0.9113], ["O", 0.1528, 0.1218, 0.408], ["O", 0.6713, 0.237, 0.4603], ["O", 0.8486, 0.5625, 0.1824], ["Ca", 0.5043, 0.4814, 0.9977], ["Ca", 0.3197, 0.8923, 0.7866], ["Hf", 0.6694, 0.2968, 0.8393], ["Ca", 0.5633, 0.5982, 0.4664], ["O", 0.2096, 0.6778, 0.6821], ["Ca", 0.7041, 0.2086, 0.1027], ["Hf", 0.5374, 0.6938, 0.7749], ["O", 0.332, 0.0617, 0.8477], ["O", 0.8528, 0.5754, 0.4373], ["O", 0.338, 0.9, 0.5837], ["Hf", 0.214, 0.3826, 0.0154], ["Ca", 0.1869, 0.03, 0.2266], ["O", 0.7635, 0.0393, 0.2863], ["Hf", 0.5641, 0.3175, 0.3726], ["O", 0.2328, 0.5098, 0.8861], ["O", 0.0233, 0.0029, 0.8645]]}, "run_times": ["r²SCAN and HSE06 on the channel's crystal in our DFT code (8 atoms): 26 s on 16 vCPUs (Intel Xeon).", "melt, quench and vibrations of the glass with PET-MAD, 6 runs (105 atoms): 2,150 to 2,675 s each on 4 vCPUs (AMD EPYC).", "r²SCAN relaxation of the glass in our DFT code, 6 runs (105 atoms): 153 to 1,442 s each on 16 vCPUs (AMD EPYC, Intel Xeon).", "levels of the glass in our DFT code, once with HSE06 and twice with dielectric-dependent PBE0, 6 runs (105 atoms): 426 to 1,017 s each on 16 vCPUs (AMD EPYC, Intel Xeon).", "melt and quench of the insulator on the channel with PET-MAD, 10 runs (219 atoms): 526 to 1,757 s each on 16 vCPUs (AMD EPYC, Intel Xeon).", "r²SCAN relaxation of the stack in our DFT code, 10 runs (219 atoms): 156 to 546 s each on 16 vCPUs (AMD EPYC, Intel Xeon)."]}